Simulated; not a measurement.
{"property": "formation energy and charge levels of a defect in a 2D semiconductor or insulator", "host": "monolayer InSe (GaSe type)", "formula": "InSe", "defect": "Si on a site of In beside an adatom of H", "symbol": "Si_In–H_ad", "series": ["Atoms on a site of In, beside an adatom of H, in monolayer InSe, with what is put in changing", "Monolayers with Si on the site of a cation beside H as an adatom, with the host changing"], "method": "Plane-wave PAW DFT in our DFT code, on a free-standing monolayer that repeats only in its plane, with no symmetry and no vibrations. r²SCAN+rVV10 made 117 rough relaxations in a cell of 36 sites at one k-point, from different sites, remade bonds, random moves and net spins, and from the lowest neutral shapes among 120 relaxations in a learned potential. The search had no starts from the learned potential PET-MAD. In 3,051 other cases its starts gave a neutral form over 0.1 eV (4% of a typical gap) below the other first starts' in 1.0%, and such a form of another defect in 2.4%. That test covered only neutral states. r²SCAN+rVV10 relaxed the lowest few at each charge in the main cell of 144 sites at Γ, and HSE06, which has no dispersion here, relaxed the lowest few of those, and each charge's shape at the next. r²SCAN+rVV10 also tried HSE06's lowest. rev-vdW-DF2 relaxed only r²SCAN+rVV10's lowest, or failing that HSE06's. Each of these three functionals has its own lattice, which is held. Forces were brought under 0.025 eV/Å. The charges from −2 to +2 were tried. The screened hybrid is a single point on HSE06's structure. It is r²SCAN with a share of exact exchange that follows the sheet's calculated screening, from 14% at short range to 100% at long range. Spin–orbit coupling is only in the values that name it, which are single points with any moment along the normal. Each listed charge's lowest state in the main cell was tested by our DFT code's search for lower electronic states. A charged cell is corrected to a lone defect by our own form of the dielectric-slab correction (after Komsa and others, Phys. Rev. X 4, 031044), with r²SCAN+rVV10's static polarisabilities and the far atoms' potentials. The large cell has 256 sites.", "lab_check_and_known_error": "This kind missed its lab check for levels, sites and ionisation energies, and passed it for the type of doping. The levels were measured by tunnelling in Mo and W dichalcogenides on substrates, while these sheets are free, and are themselves uncertain by 0.1 to 0.35 eV. With spin–orbit shifts added, HSE06's one-electron levels missed 21 measured depths by 0.30 eV on average (14% of the gap, against a mark of 10%), mostly by being shallower, and ordered 87% of clearly different pairs rightly. Its charge transition levels missed 12 by 0.29 eV (15%), the screened hybrid's by 0.27 (14%), and both ordered only 55% rightly. HSE06 had the measured type of doping in 24 of 26 cases, and the site, shape or spin in 10 of 14, some of them measured on thicker crystals, and two hosts' ionisation energies missed by 3% on average. Before doubtful measurements were set aside those were 25 of 29, 10 of 15 and, for three hosts, 6%. No formation energy was checked against a measurement. In r²SCAN+rVV10, and mostly in Mo and W dichalcogenides, a cell about twice as large moved formation energies and levels by 0.02 eV on average (under 1% of the mean energy or gap), though a shallow carrier's can move by 0.2. In that functional VASP repeated 49 formation energies to 0.02 eV on average (0.7% of their mean size), and 99 levels to under 0.01 eV (0.3% of the gap). In 59 cases from across this kind, a search with three times the starts found an HSE06 state that was over 0.1 eV lower (4% of a typical gap) at 10 of 195 charges, by up to 0.85 eV, though at none in a Mo or W dichalcogenide.", "definitions": "A defect counts as named while its guests stay near their sites and no other atom leaves its own by most of a bond. Other defects of the same atoms, such as swaps, weren't searched in full. Charge transition levels are thermodynamic, between the lowest shapes and spins found at each charge, and include the weakly screened energy of charging a sheet in vacuum. Of the band gaps, only the screened hybrid's and G₀W₀'s have that energy too, so a level just beyond another method's edge (a negative depth) can be inside a free sheet's gap. The screened hybrid's depths can be a few tenths of an eV too large, as its gap is mostly wider than G₀W₀'s and lacks spin–orbit coupling. A substrate or a dielectric would narrow the gap, and make donors and acceptors shallower. A carrier spreads over the cell if its mean weight on the outer half of the atoms is over 60% of that on all. A charge that is only such a carrier isn't counted, and a method that doesn't hold a charge has no value for its levels. A defect that is positive at mid-gap acts as a donor, and one that is negative as an acceptor, while a neutral one may still be a deep trap. There two charges are given where a level lies within 0.1 eV, and a neutral defect's spread carrier counts as given up. The screening length is 2π times the in-plane polarisability. One-electron levels are Kohn–Sham eigenvalues above that method's valence band, aligned by the far atoms with no charge correction. They're among the ten bands on either side of the last filled one, less those that spread over the cell. Without spin or spin–orbit coupling each holds two electrons. HSE06's solid reservoirs have r²SCAN+rVV10's cells, which are scaled to its own minimum unless they hold layers, chains or molecules. In a limit that is rich in one of the host's elements, the monolayer sets the other's, and no further compound is considered. A method in which the monolayer is unstable against its elements has no such limits. Heights count from the bent sheet, and nearest atoms are in Å from the defect's middle, with z along the normal. Moments are Hirshfeld's. A small v is a vacancy.", "notes": ["In HSE06 and r²SCAN+rVV10 neutral Si_In–H_ad is metastable, since the same atoms are lower as another defect, which is described at the end. No barrier between them was calculated, and no other neutral value is of that form.", "In HSE06 the level to the charge -2 lies well inside the conduction band, and isn't listed."], "host_values": {"lattice_constants_Å": {"HSE06": [4.039], "r²SCAN+rVV10": [4.007], "rev-vdW-DF2": [4.049]}, "bonds_in_HSE06_Å": {"In–Se": [2.65], "In–In": [2.8]}, "band_gap_eV": {"HSE06": 2.27, "screened hybrid": 3.18, "r²SCAN+rVV10": 2.07, "rev-vdW-DF2": 1.46, "r²SCAN+rVV10 with spin–orbit coupling": 2.05, "G₀W₀ from r²SCAN, on HSE06's structure": 3.02}, "valence_band_from_the_vacuum_eV": {"HSE06": -6.43, "screened hybrid": -6.95, "r²SCAN+rVV10": -6.27, "rev-vdW-DF2": -6.16, "r²SCAN+rVV10 with spin–orbit coupling": -6.24}, "static_screening_length_in_r²SCAN+rVV10_Å": 40.1, "carriers_trapped_by_the_perfect_sheet": {"about": "In the same cells and methods, the sheet with no defect was searched for a pair of holes or of electrons that traps itself, from joined atoms and broken bonds, and in HSE06 for a single carrier, from a few distortions. A positive depth means that they are lower trapped than in the band, and a negative one that the state is metastable. No barrier to trapping was calculated, and none of this was checked against a measurement.", "states": [{"carriers": "a hole", "structure_in_HSE06": "No bond is made or broken. The largest moment is 0.09 μB, on Se.", "transition": "(+1/0)", "above_the_valence_band_eV": {"HSE06": -0.24, "screened hybrid": 0.2}}, {"carriers": "two holes", "structure_in_HSE06": "One In lies 1.09 Å outwards from a site of In, with 3 Se at 2.52 Å. One In lies 1.09 Å outwards from a site of In, with 3 Se at 2.52 Å. Those two sites are 2.80 Å apart, one above the other.", "transition": "(+2/0)", "above_the_valence_band_eV": {"HSE06": -0.41, "screened hybrid": -0.05, "r²SCAN+rVV10": -0.74}}]}, "formation_energy_eV_per_formula_unit": {"HSE06": -1.29, "r²SCAN+rVV10": -1.2, "rev-vdW-DF2": -0.89}}, "formation_energy_when_neutral_eV": {"caution": "Some of these results are doubtful; see the notes after them.", "from diamond-structure Si, H₂ gas and solid In (I4/mmm)": {"HSE06": 2.25, "r²SCAN+rVV10": 2.26, "rev-vdW-DF2": 1.84, "r²SCAN+rVV10 in the large cell": 2.26}, "on the two limits": "They are lower bounds, since a guest's own compounds with the host's elements may form first, which can raise them by several eV.", "In-rich, with Si from diamond-structure Si and H from H₂ gas": {"HSE06": 2.25, "r²SCAN+rVV10": 2.26, "rev-vdW-DF2": 1.84}, "Se-rich, with Si from diamond-structure Si and H from H₂ gas": {"HSE06": 0.96, "r²SCAN+rVV10": 1.06, "rev-vdW-DF2": 0.95}, "notes_on_the_results": {"caution": ["At the charge 0 the same atoms were 0.8 eV lower as another defect, in HSE06, which isn't counted."]}}, "energy_to_part_it_into_its_two_neutral_defects_eV": {"HSE06": 1.3, "r²SCAN+rVV10": 1.33, "rev-vdW-DF2": 0.93}, "charge_with_the_Fermi_level_at_mid_gap": {"HSE06": "0", "screened hybrid": "0", "r²SCAN+rVV10": "0", "rev-vdW-DF2": "0"}, "charges_stable_within_the_gap": {"HSE06": [2, 1, 0], "screened hybrid": [2, 1, 0, -1]}, "charge_transition_levels": [{"transition": "(+2/+1)", "caution": "Some of these results are doubtful; see the notes after them.", "from_the_vacuum_eV": {"HSE06": -5.84, "screened hybrid": -5.97, "r²SCAN+rVV10": -5.95, "rev-vdW-DF2": -6.0, "r²SCAN+rVV10 with spin–orbit coupling": -5.94, "r²SCAN+rVV10 in the large cell": -5.97}, "above_the_valence_band_eV": {"HSE06": 0.59, "screened hybrid": 0.97, "r²SCAN+rVV10": 0.32, "rev-vdW-DF2": 0.16, "r²SCAN+rVV10 with spin–orbit coupling": 0.3, "r²SCAN+rVV10 in the large cell": 0.3}, "below_the_conduction_band_eV": {"HSE06": 1.68, "screened hybrid": 2.21, "r²SCAN+rVV10": 1.75, "rev-vdW-DF2": 1.3, "r²SCAN+rVV10 with spin–orbit coupling": 1.75, "r²SCAN+rVV10 in the large cell": 1.77}, "notes_on_the_results": {"caution": ["At the charge +1 the same atoms were 0.2 eV lower as another defect, in r²SCAN+rVV10's rough search, which isn't counted."]}}, {"transition": "(+1/0)", "caution": "Some of these results are doubtful; see the notes after them.", "from_the_vacuum_eV": {"HSE06": -5.53, "screened hybrid": -5.58, "r²SCAN+rVV10": -5.57, "rev-vdW-DF2": -5.71, "r²SCAN+rVV10 with spin–orbit coupling": -5.56, "r²SCAN+rVV10 in the large cell": -5.58}, "above_the_valence_band_eV": {"HSE06": 0.9, "screened hybrid": 1.36, "r²SCAN+rVV10": 0.7, "rev-vdW-DF2": 0.44, "r²SCAN+rVV10 with spin–orbit coupling": 0.68, "r²SCAN+rVV10 in the large cell": 0.69}, "below_the_conduction_band_eV": {"HSE06": 1.37, "screened hybrid": 1.82, "r²SCAN+rVV10": 1.37, "rev-vdW-DF2": 1.02, "r²SCAN+rVV10 with spin–orbit coupling": 1.37, "r²SCAN+rVV10 in the large cell": 1.38}, "notes_on_the_results": {"caution": ["At the charge +1 the same atoms were 0.2 eV lower as another defect, in r²SCAN+rVV10's rough search, which isn't counted. At the charge 0 the same atoms were 0.8 eV lower as another defect, in HSE06, which isn't counted."]}}, {"transition": "(0/-1)", "caution": "Some of these results are doubtful; see the notes after them.", "from_the_vacuum_eV": {"HSE06": -3.9, "screened hybrid": -3.99, "r²SCAN+rVV10": -3.94, "r²SCAN+rVV10 with spin–orbit coupling": -3.94, "r²SCAN+rVV10 in the large cell": -3.91}, "above_the_valence_band_eV": {"HSE06": 2.54, "screened hybrid": 2.96, "r²SCAN+rVV10": 2.33, "r²SCAN+rVV10 with spin–orbit coupling": 2.3, "r²SCAN+rVV10 in the large cell": 2.36}, "below_the_conduction_band_eV": {"HSE06": -0.27, "screened hybrid": 0.22, "r²SCAN+rVV10": -0.26, "r²SCAN+rVV10 with spin–orbit coupling": -0.25, "r²SCAN+rVV10 in the large cell": -0.29}, "notes_on_the_results": {"caution": ["At the charge 0 the same atoms were 0.8 eV lower as another defect, in HSE06, which isn't counted. At the charge -1 the same atoms were 0.6 eV lower as another defect, in r²SCAN+rVV10's rough search, which isn't counted."]}}], "agreement_of_the_methods": "HSE06, r²SCAN+rVV10 and rev-vdW-DF2 agree on the sign of the formation energy from the elements, and span 0.42 eV, or 19% of the largest. HSE06, screened hybrid, r²SCAN+rVV10 and rev-vdW-DF2 agree on its charge at mid-gap. From the vacuum, the 4 functionals' (+2/+1) levels span 0.16 eV, or 7% of HSE06's gap. From the vacuum, the 4 functionals' (+1/0) levels span 0.18 eV, or 8% of HSE06's gap. From the vacuum, the 3 functionals' (0/-1) levels span 0.09 eV, or 4% of HSE06's gap.", "states": [{"charge": 2, "method": "HSE06", "net_spin_μB": 0, "structure": "One Se lies 0.91 Å from the sheet's middle plane, with 1 Si at 2.29 Å and 1 In at 2.72 Å. One Si lies 1.19 Å outwards and 0.06 Å sideways from a site of In, with 1 H at 1.48 Å and 3 Se at 2.29 Å. From it, that site's other neighbours are 1 In at 4.21 Å. One H lies 1.16 Å beyond the sheet's outer plane of atoms, leaning from its nearest atom, with 1 Si at 1.48 Å. A site of Se is empty, and around it In–In is 4.59 Å, against 4.04 Å in the perfect sheet. The two sites are 2.64 Å apart. The sheet bends by 0.2 Å across the cell. The Si and the H are 1.48 Å apart.", "Bader_charges_e": ["Se -1.10", "Si +2.37", "H -0.63"], "one_electron_levels_in_the_gap_eV": {"HSE06": ["2.10: empty, 55% on In, 41% on Se"], "r²SCAN+rVV10 with spin–orbit coupling": ["1.71 (×2): empty"]}, "charge_correction_eV": 2.71, "nearest_atoms": ["Se 0.44 -0.25 0.77", "Si -0.84 0.48 2.52", "H -0.06 0.03 3.69", "Se -0.89 2.77 2.73", "Se -2.84 -0.61 2.73", "In -0.59 0.34 -1.68", "In 1.19 -3.34 0.95", "In 3.49 0.64 0.95", "Se 1.36 -0.79 -2.97", "Se 3.19 -4.10 2.46", "Se 5.14 -0.71 2.46", "Se 3.24 2.66 2.58", "Se -0.68 -4.14 2.58", "In 1.30 -3.18 -1.83", "In 3.40 0.46 -1.83", "In 1.25 3.91 1.40", "In -2.76 -3.04 1.40"], "next_states_found": [{"higher_by_eV": {"HSE06": 0.18}, "net_spin_μB": 0, "structure": "One Si lies 0.23 Å sideways from a site of In, with 3 Se at 2.30 (×2) and 2.41 Å and 1 In at 2.66 Å. One H lies 0.91 Å beyond the sheet's outer plane of atoms, with 1 Se at 1.47 Å. The Si and the H are 3.01 Å apart."}]}, {"charge": 1, "method": "HSE06", "net_spin_μB": 1, "structure": "One Se lies 1.21 Å inwards and 0.54 Å sideways from a site of Se, with 1 Si at 2.28 Å and 2 In at 2.81 Å. One Si lies 1.48 Å outwards from a site of In, with 1 H at 1.48 Å and 3 Se at 2.28 and 2.31 (×2) Å. From it, that site's other neighbours are 1 In at 4.29 Å. One H lies 1.62 Å beyond the sheet's outer plane of atoms, leaning from its nearest atom, with 1 Si at 1.48 Å. The two sites are 2.65 Å apart. The Si and the H are 1.48 Å apart.", "largest_moments_μB": ["In 0.42", "Se 0.15", "Se 0.15", "Se 0.08", "Se 0.08"], "Bader_charges_e": ["Se -1.10", "Si +2.36", "H -0.63"], "one_electron_levels_in_the_gap_eV": {"HSE06": ["0.74: up, filled, 53% on Se, 45% on In", "1.97: down, empty, 49% on In, 49% on Se"], "r²SCAN+rVV10 with spin–orbit coupling": ["0.66: filled", "1.53: empty"]}, "charge_correction_eV": 0.69, "nearest_atoms": ["Se -0.74 -0.43 1.33", "Si 0.78 0.45 2.79", "H 0.34 0.20 4.18", "Se 0.87 2.76 2.70", "Se 2.82 -0.63 2.70", "In -3.35 0.59 1.16", "In -1.16 -3.19 1.16", "In 0.82 0.48 -1.50", "Se -3.18 -4.12 2.58", "Se -5.15 -0.69 2.58", "In -1.23 3.90 1.32", "In 2.77 -3.01 1.32", "Se -3.22 2.76 2.61", "Se 0.79 -4.17 2.61", "In -3.29 0.47 -1.64", "In -1.24 -3.09 -1.64", "In 4.86 0.56 1.30", "In 2.91 3.93 1.30"], "next_states_found": [{"higher_by_eV": {"HSE06": 0.11}, "net_spin_μB": 1, "structure": "One Si lies 1.64 Å outwards from a site of In, with 1 H at 1.48 Å and 3 Se at 2.30 Å. From it, that site's other neighbours are 1 In at 4.43 Å. One H lies 1.87 Å beyond the sheet's outer plane of atoms, in line with a site of In along the normal, with 1 Si at 1.48 Å. The Si and the H are 1.47 Å apart."}, {"higher_by_eV": {"HSE06": 0.17}, "net_spin_μB": 1, "structure": "One Si lies 0.16 Å inwards and 0.27 Å sideways from a site of In, with 2 Se at 2.31 Å and 1 In at 2.64 Å. From it, that site's other neighbours are 1 Se at 3.26 Å. One H lies 1.17 Å beyond the sheet's outer plane of atoms, leaning from its nearest atom, with 1 Se at 1.48 Å. The Si and the H are 4.72 Å apart."}]}, {"charge": 0, "method": "HSE06", "net_spin_μB": 0, "structure": "One Si lies 1.62 Å outwards from a site of In, with 1 H at 1.48 Å and 3 Se at 2.31 Å. From it, that site's other neighbours are 1 In at 3.88 Å. One H lies 1.85 Å beyond the sheet's outer plane of atoms, in line with a site of In along the normal, with 1 Si at 1.48 Å. The Si and the H are 1.48 Å apart.", "Bader_charges_e": ["Si +2.29", "H -0.64"], "one_electron_levels_in_the_gap_eV": {"HSE06": ["0.58: filled, 53% on Se, 45% on In"], "r²SCAN+rVV10 with spin–orbit coupling": ["0.59 (×2): filled"]}, "nearest_atoms": ["Si 0.00 0.00 2.98", "H 0.00 0.00 4.46", "In 0.00 0.00 -0.90", "Se -1.98 -1.14 2.65", "Se 0.00 2.29 2.66", "Se 1.98 -1.14 2.66", "In 1.94 -3.50 1.25", "In 2.06 3.43 1.26", "In 4.01 0.07 1.25", "In -1.94 -3.51 1.25", "In -2.06 3.43 1.25", "In -4.01 0.07 1.25"], "next_states_found": [{"higher_by_eV": {"HSE06": 0.04}, "net_spin_μB": 0, "structure": "One Si lies 0.67 Å outwards from a site of In, with 1 H at 1.49 Å, 3 Se at 2.44 Å and 1 In at 2.80 Å. One H lies 2.15 Å outwards from a site of In, with 1 Si at 1.49 Å. The Si and the H are 1.49 Å apart."}, {"higher_by_eV": {"HSE06": 0.11}, "net_spin_μB": 0, "structure": "One Si lies 1.61 Å outwards from a site of In, with 1 H at 1.48 Å and 3 Se at 2.28 and 2.32 (×2) Å. From it, that site's other neighbours are 1 In at 3.91 Å. One H lies 1.81 Å beyond the sheet's outer plane of atoms, leaning from its nearest atom, with 1 Si at 1.48 Å. The Si and the H are 1.47 Å apart."}]}, {"charge": -1, "method": "HSE06", "net_spin_μB": 1, "structure": "One Si lies 1.22 Å outwards from a site of In, with 1 H at 1.50 Å and 3 Se at 2.49 Å. From it, that site's other neighbours are 1 In at 3.45 Å. One H lies 1.47 Å beyond the sheet's outer plane of atoms, in line with a site of In along the normal, with 1 Si at 1.50 Å. The Si and the H are 1.50 Å apart.", "largest_moments_μB": ["Si 0.31", "Se 0.14", "Se 0.14", "Se 0.14"], "Bader_charges_e": ["Si +1.44", "H -0.67"], "one_electron_levels_in_the_gap_eV": {"HSE06": ["0.06 (×3): up, filled, 65% on Se, 34% on In", "0.47: up, filled, 59% on Se, 35% on In, 6% on Si", "1.69: up, filled, 54% on Se, 24% on Si, 19% on In", "0.07 (×3): down, filled, 65% on Se, 34% on In", "0.61: down, filled, 55% on Se, 41% on In"], "r²SCAN+rVV10 with spin–orbit coupling": ["0.07 (×6): filled", "0.51: filled", "0.58: filled", "1.72: filled"]}, "charge_correction_eV": 0.69, "nearest_atoms": ["Si 0.00 0.00 2.67", "H 0.00 0.00 4.17", "In 0.00 0.00 -0.77", "Se -2.15 -1.24 2.80", "Se 2.15 -1.24 2.80", "Se 0.00 2.49 2.80", "In -4.00 0.00 1.36", "In 4.00 0.00 1.36", "In -2.00 -3.47 1.36", "In 2.00 -3.47 1.36", "In -2.00 3.46 1.36", "In 2.00 3.46 1.36"]}], "lowest_neutral_shapes_of_the_search": [{"method": "r²SCAN+rVV10, roughly, in the small cell", "above_the_lowest_eV": 0.0, "net_spin_μB": 0, "structure": "One Si lies 0.69 Å outwards and 0.10 Å sideways from a site of In, with 1 H at 1.49 Å, 3 Se at 2.38 and 2.45 (×2) Å and 1 In at 2.80 Å. One H lies 2.15 Å outwards and 0.38 Å sideways from a site of In, with 1 Si at 1.49 Å. The Si and the H are 1.49 Å apart."}, {"method": "r²SCAN+rVV10, roughly, in the small cell", "above_the_lowest_eV": 0.03, "net_spin_μB": 0, "structure": "One Si lies 1.59 Å outwards from a site of In, with 1 H at 1.48 Å and 3 Se at 2.33 Å. From it, that site's other neighbours are 1 In at 3.79 Å. One H lies 1.81 Å beyond the sheet's outer plane of atoms, in line with a site of In along the normal, with 1 Si at 1.48 Å. The Si and the H are 1.48 Å apart."}, {"method": "r²SCAN+rVV10, roughly, in the small cell", "above_the_lowest_eV": 0.07, "net_spin_μB": 0, "structure": "One Si lies 1.18 Å outwards from a site of In, with 1 H at 1.49 Å and 3 Se at 2.35 (×2) and 2.37 Å. From it, that site's other neighbours are 1 In at 3.28 Å. One H lies 1.40 Å beyond the sheet's outer plane of atoms, in line with a site of In along the normal, with 1 Si at 1.49 Å. The Si and the H are 1.48 Å apart."}, {"method": "r²SCAN+rVV10, roughly, in the small cell", "above_the_lowest_eV": 0.37, "net_spin_μB": 0, "structure": "One In lies 2.04 Å outwards and 0.05 Å sideways from a site of In, with 1 H at 1.73 Å and 3 Se at 2.61 and 2.63 (×2) Å. One Si lies 0.15 Å inwards from a site of In, with 3 Se at 2.47 and 2.49 (×2) Å. One H lies 2.50 Å beyond the sheet's outer plane of atoms, in line with a site of In along the normal, with 1 In at 1.73 Å. The two sites are 2.78 Å apart, one above the other. The Si and the H are 6.39 Å apart."}], "the_same_neutral_atoms_as_another_defect": {"lower_by_eV": {"HSE06": 0.79, "r²SCAN+rVV10": 0.82}, "method": "HSE06", "net_spin_μB": 0, "structure": "One Si lies 0.33 Å inwards and 0.77 Å sideways from a site of In, with 1 H at 1.53 Å, 2 Se at 2.33 Å and 1 In at 2.59 Å. From it, that site's other neighbours are 1 Se at 3.20 Å. One H lies 0.49 Å from the sheet's middle plane, leaning from its nearest atom, with 1 Si at 1.53 Å. The Si and the H are 1.54 Å apart."}, "run_times": ["r²SCAN+rVV10 single point in our DFT code (36 atoms): 12 s on 4 vCPUs (AMD EPYC).", "r²SCAN+rVV10 rough relaxations of the search, up to eight in turn, in our DFT code, 20 runs (37 atoms): 73 to 1,440 s each on 4 vCPUs (AMD EPYC 9755).", "relaxations with a learned potential, and not DFT (37 atoms): 3 s on one shared H100.", "r²SCAN+rVV10 single point in our DFT code, 5 runs (144 to 145 atoms): 93 to 224 s each on 16 vCPUs (AMD EPYC, AMD EPYC 9755, Intel Xeon 6975P-C).", "r²SCAN+rVV10 relaxation in our DFT code, 9 runs (145 atoms): 315 to 747 s each on 16 vCPUs (AMD EPYC 9755, Intel Xeon 6975P-C).", "r²SCAN+rVV10 relaxation in our DFT code, in which at least one calculation stopped for want of memory, 6 runs (145 atoms): 204 to 724 s each on 16 vCPUs (AMD EPYC 9755, Intel Xeon 6975P-C).", "r²SCAN+rVV10 relaxation in our DFT code, 11 runs (145 to 257 atoms): 22 to 46 s each on one H100.", "HSE06 single point in our DFT code (144 atoms): 19 s on one H100.", "HSE06 relaxation in our DFT code, 23 runs (145 atoms): 19 to 53 s each on one H100.", "r²SCAN+rVV10 search for a lower electronic state in our DFT code, in which at least one calculation stopped for want of memory, 7 runs (145 atoms): 215 to 502 s each on 16 vCPUs (AMD EPYC 9755).", "r²SCAN+rVV10 search for a lower electronic state in our DFT code, 7 runs (145 atoms): 19 to 24 s each on one H100.", "HSE06 search for a lower electronic state in our DFT code, 8 runs (145 atoms): 68 to 111 s each on one H100.", "screened hybrid single point in our DFT code (144 atoms): 60 s on one H200.", "screened hybrid single point with a search for a lower electronic state in our DFT code, 5 runs (145 atoms): 94 to 228 s each on one H100.", "rev-vdW-DF2 single point in our DFT code (144 atoms): 96 s on 16 vCPUs (AMD EPYC).", "rev-vdW-DF2 relaxation with a search for a lower electronic state in our DFT code, 5 runs (145 atoms): 350 to 1,492 s each on 16 vCPUs (AMD EPYC 9755).", "r²SCAN+rVV10 spin–orbit single point in our DFT code (144 atoms): 19 s on one H200.", "r²SCAN+rVV10 spin–orbit single point with a search for a lower electronic state in our DFT code, 5 runs (145 atoms): 20 to 74 s each on one H100.", "r²SCAN+rVV10 single point in our DFT code, 3 runs (145 to 256 atoms): 15 to 21 s each on one H100.", "r²SCAN+rVV10 single point in our DFT code, in which at least one calculation stopped for want of memory, 2 runs (145 atoms): 266 to 362 s each on 16 vCPUs (AMD EPYC 9755, Intel Xeon Platinum 8375C)."]}